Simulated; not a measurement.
{"formula": "MnSnTeO6", "space_group": "P321", "property": "phonon spectrum", "method": {"name": "harmonic phonons by finite displacements in r²SCAN+U", "program": "The DFT code for the forces and phonopy 4.13 for the interpolation, with our own scripts for the force constants and sums", "known_error": "In our tests of r²SCAN on magnetic insulators, mostly with a U, the highest optical frequency at Γ, without any longitudinal shift, was typically 1% from the measured one and at worst 35% (17 crystals), and the entropy, which lacks the spins' part, up to 22% too low (4)."}, "notes": ["The force constants are from frozen waves at 6 distinct wavevectors, on a superlattice that is at least 9 Å across.", "Its magnetic state has less symmetry than its space group, as has any distortion that comes with it, which can split modes, and where it makes two kinds of one named point, the softer is listed.", "The LO–TO splitting is from Born charges and ε∞ found by perturbation theory with PBEsol+U, on the crystal as relaxed in PBEsol+U, with a U of 3.9 eV on Mn, so the longitudinal modes and the highest frequency are less sure than the rest.", "On a superlattice under 10 Å across the displacements may be off by 5% or more, since it has few of the long waves on which they rest.", "The sums over the modes are given whether or not the crystal survives to each temperature, and leave out anharmonicity, thermal expansion and the spins' part.", "The forces are those of its calculated ferrimagnetic order at 0 K.", "An instability between the calculated wavevectors could be missed, as could a weak one to a uniform strain.", "The Debye temperature is that of a Debye spectrum with the same mean frequency, and can lie far from the usual one, which rests on the sound waves.", "The dispersion's lines are in the reciprocal axes of the conventional cell, and run from Γ up to the wave that doubles the primitive cell. A point with * is interpolated, which is least sure for the lowest branches, and can make a real mode imaginary. At ζ = 0 the longitudinal modes have their shift for that direction. On a superlattice under 10 Å across, a low mode with * can be off by half or more, as one was in our test of HfVGe. The moments make some equivalent directions unlike. Each line is only one of those, and its indices don't say which.", "The values leave out spin–orbit coupling.", "The remaining notes are on the crystal's structure and ground state.", "In our tests on oxides of divalent Mn or Ni, the gap in r²SCAN with a U was mostly too narrow, by up to 1.8 eV.", "r²SCAN+U can choose the wrong magnetic order, or give one to a crystal that really has none."], "caution": "The crystal's structure or ground state is in some doubt; see the notes after the results.", "values": {"has_imaginary_modes": false, "highest_frequency_cm-1": 774, "optical_frequencies_at_gamma_cm-1": [110, 110, 110, 116, 130, 130, 134, 144, 149, 149, 158, 167, 167, 169, 184, 184, 192, 192, 216, 216, 227, 232, 232, 240, 256, 256, 264, 284, 284, 293, 293, 300, 316, 316, 319, 324, 325, 325, 335, 360, 360, 379, 392, 439, 439, 462, 462, 479, 483, 483, 486, 500, 513, 513, 527, 527, 577, 577, 591, 598, 598, 600, 607, 614, 624, 624, 662, 662, 666, 679, 679, 685, 685, 690, 696, 737, 737, 772], "frequencies_at_zone_boundary_cm-1": {"M": [63, 72, 73, 79, 96, 106, 124, 137, 138, 142, 149, 152, 154, 157, 162, 172, 176, 180, 182, 183, 192, 197, 218, 227, 232, 238, 239, 247, 264, 277, 281, 284, 288, 295, 295, 316, 318, 320, 328, 330, 332, 353, 357, 362, 376, 394, 437, 446, 471, 478, 481, 485, 489, 494, 497, 515, 525, 527, 549, 572, 588, 594, 597, 605, 606, 615, 620, 623, 639, 666, 666, 670, 672, 683, 687, 692, 693, 706, 742, 756, 773], "A": [87, 87, 98, 115, 115, 124, 124, 125, 132, 144, 144, 158, 158, 161, 165, 165, 172, 182, 193, 193, 200, 211, 219, 219, 223, 229, 229, 237, 237, 262, 262, 284, 289, 289, 290, 299, 324, 324, 329, 337, 344, 344, 371, 372, 373, 427, 427, 447, 459, 464, 464, 475, 475, 499, 499, 527, 527, 532, 539, 566, 566, 578, 582, 599, 599, 600, 614, 614, 661, 661, 662, 671, 671, 686, 690, 690, 702, 729, 734, 734, 774], "L": [88, 88, 92, 103, 107, 118, 122, 134, 140, 142, 147, 149, 155, 162, 166, 173, 177, 187, 193, 201, 205, 218, 218, 219, 220, 231, 234, 234, 237, 254, 269, 274, 279, 294, 295, 308, 309, 320, 335, 336, 339, 359, 363, 367, 381, 432, 434, 440, 458, 460, 468, 471, 476, 500, 505, 523, 527, 530, 555, 566, 570, 577, 578, 594, 597, 598, 619, 629, 639, 661, 669, 670, 676, 680, 690, 696, 699, 728, 734, 735, 772]}, "dispersion_cm-1": {"(ζ, 0, 0)": {"ζ = 0": [0, 0, 0, 110, 111, 111, 116, 130, 132, 134, 143, 149, 150, 158, 167, 167, 169, 184, 184, 192, 200, 216, 216, 227, 232, 240, 243, 256, 257, 264, 284, 284, 293, 300, 300, 316, 319, 320, 324, 325, 334, 335, 360, 366, 379, 392, 439, 443, 462, 479, 483, 483, 486, 489, 500, 513, 519, 527, 549, 577, 591, 595, 598, 600, 607, 614, 624, 624, 635, 662, 666, 674, 679, 685, 685, 690, 696, 697, 737, 754, 772], "ζ = 1/4*": [35, 38, 70, 98, 101, 103, 111, 136, 138, 140, 144, 148, 156, 157, 166, 169, 175, 181, 184, 192, 195, 206, 217, 228, 232, 234, 242, 252, 260, 268, 284, 286, 293, 296, 297, 315, 318, 320, 326, 328, 332, 345, 358, 365, 377, 393, 438, 444, 469, 475, 483, 484, 486, 494, 498, 514, 523, 527, 549, 575, 591, 595, 595, 602, 608, 614, 622, 624, 637, 664, 667, 673, 675, 683, 687, 691, 696, 702, 740, 755, 772], "ζ = 1/2": [63, 72, 73, 79, 96, 106, 124, 137, 138, 142, 149, 152, 154, 157, 162, 172, 176, 180, 182, 183, 192, 197, 218, 227, 232, 238, 239, 247, 264, 277, 281, 284, 288, 295, 295, 316, 318, 320, 328, 330, 332, 353, 357, 362, 376, 394, 437, 446, 471, 478, 481, 485, 489, 494, 497, 515, 525, 527, 549, 572, 588, 594, 597, 605, 606, 615, 620, 623, 639, 666, 666, 670, 672, 683, 687, 692, 693, 706, 742, 756, 773]}, "(ζ, ζ, 0)": {"ζ = 0": [0, 0, 0, 110, 111, 111, 116, 130, 132, 134, 143, 149, 150, 158, 167, 167, 169, 184, 184, 192, 200, 216, 216, 227, 232, 240, 243, 256, 257, 264, 284, 284, 293, 300, 300, 316, 319, 320, 324, 325, 334, 335, 360, 366, 379, 392, 439, 443, 462, 479, 483, 483, 486, 489, 500, 513, 519, 527, 549, 577, 591, 595, 598, 600, 607, 614, 624, 624, 635, 662, 666, 674, 679, 685, 685, 690, 696, 697, 737, 754, 772], "ζ = 1/3*": [70, 77, 77, 83, 88, 88, 138, 143, 143, 150, 150, 150, 156, 156, 157, 176, 176, 181, 181, 182, 182, 197, 197, 231, 237, 237, 242, 259, 259, 277, 282, 282, 288, 294, 294, 314, 318, 318, 329, 332, 332, 356, 356, 359, 376, 394, 442, 442, 469, 482, 482, 484, 491, 491, 498, 520, 520, 525, 561, 561, 591, 595, 595, 607, 607, 610, 623, 623, 639, 666, 667, 667, 674, 685, 685, 693, 693, 704, 751, 751, 773], "ζ = 1/2": [63, 72, 73, 79, 96, 106, 124, 137, 138, 142, 149, 152, 154, 157, 162, 172, 176, 180, 182, 183, 192, 197, 218, 227, 232, 238, 239, 247, 264, 277, 281, 284, 288, 295, 295, 316, 318, 320, 328, 330, 332, 353, 357, 362, 376, 394, 437, 446, 471, 478, 481, 485, 489, 494, 497, 515, 525, 527, 549, 572, 588, 594, 597, 605, 606, 615, 620, 623, 639, 666, 666, 670, 672, 683, 687, 692, 693, 706, 742, 756, 773]}, "(0, 0, ζ)": {"ζ = 0": [0, 0, 0, 110, 111, 111, 116, 130, 130, 135, 143, 149, 149, 163, 167, 167, 184, 184, 192, 192, 193, 216, 216, 232, 232, 232, 240, 256, 256, 264, 284, 284, 293, 293, 304, 316, 316, 322, 325, 325, 334, 335, 360, 360, 379, 406, 439, 439, 462, 462, 479, 483, 483, 486, 513, 513, 527, 527, 529, 577, 577, 595, 598, 598, 600, 614, 624, 624, 632, 662, 662, 679, 679, 685, 685, 690, 693, 735, 737, 737, 772], "ζ = 1/4*": [55, 55, 91, 107, 109, 113, 122, 125, 139, 142, 142, 148, 155, 158, 162, 172, 176, 178, 188, 197, 197, 213, 222, 223, 225, 234, 238, 242, 253, 273, 274, 276, 278, 295, 302, 310, 318, 324, 326, 330, 339, 341, 355, 375, 377, 424, 428, 437, 458, 469, 475, 475, 482, 503, 506, 509, 526, 529, 537, 570, 573, 585, 588, 598, 600, 604, 611, 635, 650, 651, 661, 667, 675, 688, 696, 697, 703, 714, 733, 746, 773], "ζ = 1/2": [87, 87, 98, 115, 115, 124, 124, 125, 132, 144, 144, 158, 158, 161, 165, 165, 172, 182, 193, 193, 200, 211, 219, 219, 223, 229, 229, 237, 237, 262, 262, 284, 289, 289, 290, 299, 324, 324, 329, 337, 344, 344, 371, 372, 373, 427, 427, 447, 459, 464, 464, 475, 475, 499, 499, 527, 527, 532, 539, 566, 566, 578, 582, 599, 599, 600, 614, 614, 661, 661, 662, 671, 671, 686, 690, 690, 702, 729, 734, 734, 774]}}, "density_of_states": {"bin_width_cm-1": 40, "percent_of_modes": [0, 2, 6, 9, 9, 8, 6, 7, 6, 3, 2, 5, 5, 4, 7, 5, 5, 6, 3, 1]}, "mean_frequency_cm-1": 384, "mean_frequency_by_element_cm-1": {"Mn": 184, "Sn": 207, "Te": 261, "O": 467}, "debye_temperature_of_the_mean_frequency_K": 736, "widest_gap_cm-1": 16, "branch_groups": [{"branches": 45, "range_cm-1": [0, 381], "kinetic_energy_percent": {"O": 45, "Mn": 20, "Sn": 18, "Te": 17}}, {"branches": 3, "range_cm-1": [392, 448], "kinetic_energy_percent": {"O": 94}}, {"branches": 32, "range_cm-1": [457, 756], "kinetic_energy_percent": {"O": 93}}, {"branches": 1, "range_cm-1": [772, 774], "kinetic_energy_percent": {"O": 98}}], "zero_point_energy_meV_per_atom": 71.4, "vibrational_free_energy_meV_per_atom": {"50 K": 71, "100 K": 70, "200 K": 62, "298 K": 47, "600 K": -33, "1000 K": -195}, "vibrational_entropy_J_per_K_mol_atoms": {"50 K": 0.9, "100 K": 4.0, "200 K": 11.3, "298 K": 17.8, "600 K": 32.5, "1000 K": 44.6}, "isochoric_heat_capacity_J_per_K_mol_atoms": {"50 K": 2.3, "100 K": 7.1, "200 K": 14.2, "298 K": 18.4, "600 K": 22.9, "1000 K": 24.2}, "isochoric_specific_heat_at_298_K_J_per_g_K": 0.417, "mean_on_site_force_constant_N_per_m": {"Mn": 124, "Sn": 402, "Te": 746, "O": 237}, "rms_displacement_along_one_axis_at_298_K_Å": {"Mn": 0.077, "Sn": 0.06, "Te": 0.057, "O": 0.078}, "rms_displacement_along_one_axis_at_0_K_Å": {"Mn": 0.043, "Sn": 0.03, "Te": 0.028, "O": 0.054}, "rms_displacement_by_axis_at_298_K_Å": {"Mn": {"c": 0.075, "perpendicular to c": 0.078}, "Sn": {"c": 0.064, "perpendicular to c": 0.058}, "Te": {"c": 0.062, "perpendicular to c": 0.054}, "O": {"c": 0.081, "perpendicular to c": 0.076}}}, "structure": {"cell": {"a": 8.827, "c": 4.809}, "sites": [["Mn", "3e", 0.3722, 0, 0], ["Sn", "3f", 0.7006, 0, 0.5], ["Te", "1a", 0, 0, 0], ["Te", "2d", "1/3", "2/3", 0.4913], ["O", "6g", 0.0951, 0.2073, 0.2249], ["O", "6g", 0.1254, 0.5908, 0.2712], ["O", "6g", 0.2243, 0.4548, 0.7144]], "relaxed_in": "r²SCAN+U (U = 1.7 eV on Mn)", "starting_structure": "a calculated one from the Open Quantum Materials Database"}, "ground_state": {"method": "r²SCAN+U", "program": "dft", "energy_above_hull_meV_per_atom": 0, "magnetic_order": "ferrimagnetic", "kind_of_order_is_decided_in_this_method": false}, "notes_on_the_results": {"notes": ["The optical frequencies at Γ are without the shift of the longitudinal modes, which takes none above the highest.", "The zone's boundary is listed only where a wave doubles the cell. The softest mode there has 38% of its kinetic energy on Sn, 30% on Te and 24% on O, and moves the atoms mostly along c.", "The remaining notes are on the crystal's structure and ground state.", "The magnetic order is undecided, since the lowest states are too close to rank with confidence.", "The gap depends on the order: in r²SCAN+U and on the same k-points, another state, with opposed spins and no net moment, has a gap that is 0.23 eV wider."]}, "run_times": {"this_property": ["r²SCAN+U single point, 371 runs (spin-polarised): from 21 s (27 atoms, 96 k-points) to 3.5 min (54 atoms, 48 k-points) on 16 vCPUs, summing to 7.6 h.", "PBEsol+U single point, 2 runs (27 atoms, spin-polarised): 29 s (36 k-points) and 82 s (144 k-points) on 4 vCPUs (Intel Xeon 6975P-C).", "PBEsol+U relaxation (27 atoms, 72 k-points, spin-polarised, 5 steps): 5 s on one H100 GPU.", "PBEsol+U single point with band energies (27 atoms, 144 k-points, bands at 110 k-points, spin-polarised): 60 s on 16 vCPUs (AMD EPYC).", "PBEsol+U single point with band energies (27 atoms, 144 k-points, bands at 5 k-points, spin-polarised): 85 s on 4 vCPUs (Intel Xeon 6975P-C).", "PBEsol+U DFPT permittivity and Born charges with their ground state (27 atoms, 84 k-points, further k-points of its own for the field's response, spin-polarised): 3.6 min on 16 vCPUs (AMD EPYC).", "phonopy, phonon spectrum and thermal properties from given force constants (27 atoms): 37 s on 4 vCPUs (Intel Xeon).", "phonopy, phonon density of states from given force constants (27 atoms): 16 s on 4 vCPUs (Intel Xeon).", "phonopy, phonon dispersion from given force constants (27 atoms): 3 s on 4 vCPUs (Intel Xeon).", "Together these used 123 vCPU-hours and 5 s of an H100."]}}